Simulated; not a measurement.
{"formula": "Hf2CrGe2", "space_group": "P4/mbm", "property": "a calculation that gave no result", "of": {"calculation": "magnetocrystalline anisotropy", "settings": {"functional": "r2SCAN", "self-consistent": false}}, "method": {"name": "magnetocrystalline anisotropy, for the crystal as relaxed in r²SCAN", "program": "dft"}, "notes": ["The remaining notes are on the crystal's structure and ground state.", "r²SCAN puts the magnetic metals Cr, Fe and Co too low in energy beside many of their compounds, so one that has been made can seem unstable, most of all where that element is among its competing phases.", "r²SCAN can give a metal moments that are too large, or that the real one lacks, and can choose the wrong order."], "caution": "The crystal's structure or ground state is in some doubt; see the notes after the results.", "structure": {"cell": {"a": 6.637, "c": 3.943}, "sites": [["Hf", "4g", 0.171, 0.671, 0], ["Cr", "2b", 0, 0, 0.5], ["Ge", "4h", 0.3638, 0.8638, 0.5]], "relaxed_in": "r²SCAN", "starting_structure": "a calculated one from the Alexandria database"}, "ground_state": {"method": "r²SCAN", "program": "dft", "energy_above_hull_meV_per_atom": 77, "magnetic_order": "antiferromagnetic"}, "notes_on_the_results": {"notes": ["The anisotropy is not settled, since the spins' response to spin–orbit coupling comes out unstable. An unstable response may be the method's fault, or the calculated collinear order may be no minimum.", "The remaining notes are on the crystal's structure and ground state.", "In its magnetic order, a distortion strains the crystal by up to 0.5%, which is averaged out in the structure that is given."]}, "run_times": {"this_calculation": ["r²SCAN single point with force-theorem magnetic anisotropy, stopped by an error, 3 runs (20 atoms, 108 k-points, spin-polarised): 61 s to 5.1 min each on 16 vCPUs, summing to 8.3 min."]}}